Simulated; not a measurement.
{"formula": "NiC4N6", "space_group": "P4_2/mnm", "property": "dielectric response", "method": {"name": "r²SCAN finite displacements for the vibrations and the Born charges, by forces and Berry phases, and HSE06 perturbation theory for the electronic permittivity, at 0 K, in its magnetic order", "program": "dft", "known_error": "In our tests of this method on magnetic insulators in which HSE06 gave a value, most of them with a U, the electronic permittivity was typically 5% from the measured one (12 crystals, whose mean errors reached 10%), and the static one typically 7% (15, many measured at room temperature, whose mean errors reached 21%)."}, "notes": ["Perturbation theory here doesn't take r²SCAN with spin, so the electronic permittivity is HSE06's, on the same structure.", "The indices and the reflectance, at normal incidence, hold well below the gap and above the vibrations, and the polarisability is by Clausius and Mossotti's relation. A single permittivity is a mean over directions, and the single index and the reflectance follow from the mean electronic permittivity. The principal indices are listed lowest first, and the birefringence is their spread.", "Tensors have x along a and y in the plane of a and b, and a Born tensor is that of the atom at its site's listed position, with a row for each direction of the field. An element's sites are numbered in the structure's order.", "The listed frequencies are harmonic, at Γ and transverse, with each degenerate set given once. Stability away from Γ wasn't calculated.", "The remaining notes are on the crystal's structure and ground state.", "r²SCAN can choose the wrong magnetic order, or give one to a crystal that really has none."], "caution": "Some of these results are doubtful; see the notes after them.", "structure": {"cell": {"a": 6.659, "c": 7.284}, "sites": [["Ni", "2a", 0, 0, 0], ["C", "8j", 0.2986, 0.2986, 0.1547], ["N", "4f", 0.229, 0.229, 0], ["N", "8j", 0.3523, 0.3523, 0.2982]], "relaxed_in": "r²SCAN", "starting_structure": "a calculated one from the Materials Cloud three-dimensional crystals database, as copied in the data set Massive Atomic Diversity"}, "values": {"static_permittivity": 3.45, "electronic_permittivity": 2.75, "ionic_permittivity": 0.7, "refractive_index": 1.66, "principal_refractive_indices": [1.504, 1.504, 1.929], "birefringence": 0.425, "reflectance_below_the_gap": 0.061, "electronic_polarisability_Å3_per_formula_unit": 14.2, "static_permittivity_tensor": [[2.91, 0, 0], [0, 2.91, 0], [0, 0, 4.54]], "electronic_permittivity_tensor": [[2.26, 0, 0], [0, 2.26, 0], [0, 0, 3.72]], "born_charges_e": [{"site": "Ni", "mean": 1.99, "tensor": [[1.93, 0.4, 0], [0.4, 1.93, 0], [0, 0, 2.13]]}, {"site": "C", "mean": 1.19, "tensor": [[0.44, 0.12, 0.73], [0.12, 0.44, 0.73], [0.79, 0.79, 2.69]]}, {"site": "N1", "mean": -1.55, "tensor": [[-0.73, -0.51, 0], [-0.51, -0.73, 0], [0, 0, -3.18]]}, {"site": "N2", "mean": -0.92, "tensor": [[-0.55, -0.07, -0.35], [-0.07, -0.55, -0.35], [-0.37, -0.37, -1.64]]}], "infrared_active_frequencies_cm-1": [150, 151, 237, 247, 277, 287, 334, 516, 520, 693, 1000, 1371, 2274, 2331], "permittivity_that_each_adds": [0.0, 0.0, 0.3, 0.06, 0.06, 0.01, 0.06, 0.03, 0.03, 0.01, 0.01, 0.03, 0.09, 0.01], "other_optical_frequencies_cm-1": [21, 69, 116, 130, 158, 161, 165, 166, 224, 227, 242, 264, 283, 305, 314, 332, 501, 503, 508, 511, 515, 517, 529, 697, 702, 999, 1011, 1369, 1375, 2274, 2310, 2331, 2348], "highest_polar_longitudinal_frequency_cm-1": 2353}, "ground_state": {"method": "r²SCAN", "program": "dft", "energy_above_hull_meV_per_atom": 323, "magnetic_order": "ferromagnetic"}, "notes_on_the_results": {"notes": ["Of the 0.70 that the ions add to the mean permittivity, 0.30 comes from the vibration at 237 cm⁻¹ (kinetic energy 50% Ni and 46% N), 0.09 from that at 2274 cm⁻¹ (63% C and 37% N) and 0.06 from that at 334 cm⁻¹ (48% N, 39% Ni and 13% C). The polar vibrations' mean frequency, weighted by what each adds and taken over inverse squares, is 296 cm⁻¹.", "The lowest optical vibration's kinetic energy is 62% N and 38% C, and the highest one's 65% C and 35% N.", "The lowest vibration at Γ, at 21 cm⁻¹, is too near zero to tell whether the crystal would distort.", "The structure's symmetry forbids piezoelectricity.", "For comparison, the crystal was relaxed again and calculated wholly in PBEsol, with a U of 6.2 eV on Ni. Its volume there is 2.5% larger. Its gap on the k-mesh is then 2.98 eV. That gives a mean electronic permittivity of 2.85 and a static one of 3.69, with the lowest vibration at 30 cm⁻¹. That relaxation, and any run in PBEsol with phonons or Berry phases, count in this record's times, but not in its values.", "The remaining notes are on the crystal's structure and ground state.", "Without a U, the gap in r²SCAN of a compound with moments on an open d shell can be several times too narrow."]}, "run_times": {"this_property": ["r²SCAN finite-difference Γ-point phonons with their ground state (22 atoms, 48 k-points, spin-polarised): 1.8 min on 16 vCPUs (AMD EPYC).", "r²SCAN single point with Berry-phase polarisation, 14 runs (22 atoms, 100 k-points, spin-polarised): 7 to 25 s each on 16 vCPUs, summing to 4.2 min.", "HSE06 single point (22 atoms, 3×3×3 k-mesh, spin-polarised): 30 s on 16 vCPUs (AMD EPYC).", "HSE06 DFPT permittivity and Born charges with their ground state (22 atoms, 3×3×3 k-mesh, further k-points of its own for the field's response, spin-polarised): 6.2 min on 32 vCPUs (Intel Xeon).", "PBEsol+U single point, 2 runs (22 atoms, spin-polarised): 12 s (36 k-points) and 19 s (108 k-points) on 4 vCPUs (AMD EPYC).", "PBEsol+U relaxation (22 atoms, 36 k-points, spin-polarised, 7 steps): 12 s on 16 vCPUs (AMD EPYC).", "PBEsol+U single point with band energies (22 atoms, 108 k-points, bands at 42 k-points, spin-polarised): 14 s on 16 vCPUs (AMD EPYC).", "PBEsol+U single point with band energies (22 atoms, 108 k-points, bands at 3 k-points, spin-polarised): 18 s on 4 vCPUs (AMD EPYC).", "PBEsol+U DFPT Γ-point phonons, permittivity and Born charges with their ground state (22 atoms, 48 k-points, further k-points of its own for the field's response, spin-polarised): 66 s on 16 vCPUs (AMD EPYC).", "Together these used 5.5 vCPU-hours."]}}